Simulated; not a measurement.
{"material": "amorphous Hf₈₁Al₁₉ oxide", "family": "optical oxide films and glasses", "design": {"base": "Hf", "second": "Al", "second_percent": 19, "third": null, "third_percent": 0, "fourth": null, "fourth_percent": 0}, "nominal_atomic_percent": {"Al": 6.54, "Hf": 27.88, "O": 65.58}, "method": "One cell of this glass, which learned potentials quenched from the melt and DFT then relaxed. One cell's values scatter about the glass's. Springs kept the hot anions from pairing. So fast a quench leaves more disorder than a real glass has, and the composition may really crystallise or unmix. VASP then calculated the cells in r²SCAN+rVV10 at one k-point, without spin. A cell counts as relaxed if no force is over 0.15 eV/Å. A learned potential proposes how the ions follow a strain or a field, and directions in which it slides are pinned. That can leave one cell's modulus a fifth too high. The moduli are Voigt's averages, an upper bound. Neighbours are counted within 1.32 times the cation's usual distance to its three nearest anions, and their means are over the cations. The mean bond length averages each kind of bond's median. The formation energy is from the elements' crystals and molecules, whose runs had their own cutoff and k-meshes, with no correction. The electrons' responses are plain r²SCAN's. The spectrum is of independent electrons on a finer mesh, with the empty bands raised by HSE06's shift. Tauc's line is fitted where α is 30,000 to 200,000 per cm, and no gap is given where it ends well below the cells' lowest transitions. The index is at 633 nm, from ε∞ in a finite field, with that spectrum's dispersion.", "check_against_measurements": {"summary": "Against measurements on dense films and bulk glasses of oxides and oxynitrides, this method's mean error, and its root-mean-square error in a change, were: density 1% low and 5% (45 cases); Young's modulus 18% low and 21% (29 cases); index 1% high and 3% (34 cases); dielectric constant κ 3% low and 37% (76 cases); Tauc gap 13% low and 23% (31 cases, and 1 with no value). Over amorphous materials of all sorts, they were 1% high and 2% for 50 bond lengths, and 1% high and 13% for 53 coordination numbers. No formation energy or thermal conductivity was compared.", "properties": {"density": {"bar": "met", "least_change_taken_as_resolved": "12%"}, "Young's modulus": {"bar": "missed, with an error in a change of 21% (23% among films), against a bar of 11% and 64% for predicting no change", "least_change_taken_as_resolved": "26%"}, "refractive index": {"bar": "missed, with an error in a change of 4.1% among films, against a bar of 3.5% and 19% for predicting no change", "least_change_taken_as_resolved": "7%"}, "dielectric constant κ": {"bar": "missed, with an error in a change of 37% (45% among films), against a bar of 15% and 90% for predicting no change", "least_change_taken_as_resolved": "57%"}, "Tauc gap": {"bar": "missed, with an error in a change of 23%, against a bar of 9% and 39% for predicting no change", "least_change_taken_as_resolved": "26%"}, "mean bond length": {"bar": "missed, with an error in a change of 2.7% among films, against a bar of 2% and 22% for predicting no change", "least_change_taken_as_resolved": "4%"}, "mean coordination number": {"bar": "missed, with an error in a change of 13% (15% among films), against a bar of 10% and 69% for predicting no change", "least_change_taken_as_resolved": "17%"}}}, "atoms_in_the_cell": {"Al": 6, "Hf": 28, "O": 65}, "density_g_per_cm3": 8.5, "youngs_modulus_gpa": 158.383, "mean_coordination": 6.029, "mean_bond_length_angstrom": 2.07, "formation_energy_ev_per_atom": -3.646, "static_dielectric_constant": 17.114, "refractive_index": 2.023, "tauc_gap_ev": 5.497, "bulk_modulus_gpa": 142.612, "shear_modulus_gpa": 60.226, "electronic_dielectric_constant": 3.983, "hse06_gap_between_levels_at_gamma_ev": 5.392, "failures": [], "structure_from_the_learned_potential": {"cubic_cell_side_angstrom": 10.711, "positions_angstrom": {"Al": [[1.311, 0.863, 8.797], [3.968, 2.155, 9.913], [0.71, 8.746, 6.896], [10.087, 3.587, 8.136], [7.327, 3.68, 5.934], [0.908, 6.083, 8.446]], "Hf": [[7.744, 10.227, 8.802], [10.406, 9.068, 0.583], [5.148, 1.911, 3.793], [4.46, 4.44, 7.146], [10.018, 0.23, 3.14], [9.724, 1.947, 0.278], [7.124, 0.158, 5.291], [4.404, 0.137, 7.382], [1.188, 5.618, 2.472], [8.992, 5.328, 0.233], [1.234, 8.658, 3.779], [3.244, 7.228, 6.956], [3.061, 8.809, 1.075], [9.541, 3.428, 3.363], [6.523, 7.147, 6.261], [8.657, 7.352, 8.603], [5.939, 6.961, 0.883], [10.527, 0.981, 6.244], [2.303, 3.271, 4.665], [2.139, 1.354, 1.509], [3.317, 5.095, 10.402], [6.43, 3.524, 1.193], [5.116, 8.591, 3.638], [7.049, 2.633, 8.83], [4.62, 5.313, 4.136], [9.649, 6.064, 5.74], [6.84, 10.362, 1.725], [8.783, 7.129, 2.822]], "O": [[0.272, 2.079, 7.993], [6.933, 2.21, 4.886], [6.076, 3.262, 7.231], [5.042, 6.318, 7.601], [3.992, 3.628, 8.904], [3.217, 9.049, 3.292], [3.386, 0.13, 0.678], [5.178, 5.008, 0.512], [0.841, 10.365, 7.572], [0.012, 6.804, 4.103], [8.571, 0.201, 6.714], [1.906, 8.237, 5.645], [2.885, 4.85, 3.205], [9.146, 0.08, 1.172], [3.893, 7.116, 0.139], [9.943, 7.787, 6.843], [6.214, 1.633, 1.974], [1.554, 1.871, 5.745], [9.9, 5.125, 2.151], [5.141, 8.914, 1.453], [4.607, 7.244, 5.187], [5.171, 6.684, 2.785], [0.774, 1.017, 10.471], [6.125, 5.104, 5.563], [8.075, 6.972, 4.737], [0.586, 4.147, 4.02], [3.106, 1.078, 8.7], [7.511, 4.073, 10.113], [6.84, 10.006, 10.487], [9.644, 7.261, 0.905], [1.465, 8.919, 10.557], [9.383, 9.132, 9.456], [8.07, 6.039, 7.162], [1.513, 7.669, 8.017], [4.251, 3.292, 5.241], [7.172, 8.507, 7.805], [8.538, 3.23, 7.36], [5.677, 2.26, 10.311], [7.265, 8.318, 2.298], [8.078, 10.63, 3.555], [1.693, 7.51, 2.141], [7.493, 6.758, 10.122], [9.735, 1.761, 4.526], [5.596, 10.573, 3.435], [3.052, 5.294, 5.878], [10.06, 3.686, 9.947], [8.479, 3.023, 1.597], [0.162, 10.115, 4.93], [8.504, 1.343, 9.473], [4.078, 8.975, 7.445], [8.695, 4.37, 4.915], [10.141, 6.197, 9.391], [0.098, 2.035, 2.139], [4.942, 0.682, 5.618], [2.972, 2.896, 0.434], [1.147, 10.3, 2.264], [9.987, 8.852, 2.777], [5.541, 3.833, 3.021], [1.583, 5.224, 0.593], [7.485, 5.658, 1.728], [2.618, 5.624, 8.543], [0.109, 4.973, 7.227], [6.159, 0.654, 8.103], [3.058, 1.958, 3.256], [6.413, 8.974, 5.295]]}}, "structure_relaxed_by_dft": {"cubic_cell_side_angstrom": 10.659, "positions_angstrom": {"Al": [[1.285, 0.765, 8.805], [3.923, 1.903, 10.058], [0.75, 8.654, 6.904], [10.026, 3.521, 8.102], [7.286, 3.683, 5.917], [0.96, 5.962, 8.444]], "Hf": [[7.736, 10.173, 8.735], [10.414, 9.043, 0.601], [5.083, 1.902, 3.8], [4.318, 4.346, 7.189], [9.95, 0.25, 3.131], [9.649, 1.95, 0.268], [7.065, 0.154, 5.268], [4.355, 0.127, 7.366], [1.17, 5.652, 2.407], [8.947, 5.312, 0.219], [1.23, 8.634, 3.758], [3.273, 7.176, 6.912], [3.052, 8.796, 0.997], [9.489, 3.431, 3.356], [6.531, 7.081, 6.217], [8.66, 7.312, 8.55], [5.892, 6.942, 0.839], [10.463, 0.977, 6.233], [2.258, 3.367, 4.689], [2.084, 1.407, 1.561], [3.31, 4.934, 10.368], [6.397, 3.504, 1.205], [5.11, 8.541, 3.601], [6.954, 2.616, 8.799], [4.608, 5.298, 4.121], [9.674, 6.001, 5.693], [6.802, 10.334, 1.701], [8.72, 7.126, 2.793]], "O": [[0.241, 1.996, 8.009], [6.868, 2.206, 4.893], [6.038, 3.353, 7.219], [5.032, 6.212, 7.535], [3.951, 3.423, 8.922], [3.192, 8.959, 3.209], [3.45, 0.333, 0.597], [5.167, 4.992, 0.483], [0.833, 10.277, 7.522], [0.076, 6.808, 4.046], [8.53, 0.17, 6.677], [1.93, 8.22, 5.625], [2.851, 4.883, 3.153], [9.104, 0.071, 1.153], [3.841, 7.082, 0.143], [9.933, 7.725, 6.794], [6.198, 1.629, 2.01], [1.5, 1.969, 5.761], [9.849, 5.115, 2.124], [5.102, 8.919, 1.407], [4.584, 7.21, 5.152], [5.153, 6.651, 2.744], [0.766, 1.059, 10.469], [6.158, 5.103, 5.445], [8.104, 6.947, 4.718], [0.545, 4.221, 4.029], [3.058, 0.982, 8.69], [7.479, 4.037, 10.077], [6.816, 9.94, 10.416], [9.575, 7.259, 0.882], [1.51, 9.06, 10.391], [9.375, 9.102, 9.408], [8.084, 5.979, 7.116], [1.55, 7.551, 7.998], [4.223, 3.286, 5.252], [7.175, 8.453, 7.742], [8.492, 3.16, 7.31], [5.656, 2.211, 10.324], [7.179, 8.304, 2.323], [8.024, 10.6, 3.533], [1.571, 7.576, 1.981], [7.46, 6.715, 10.052], [9.66, 1.767, 4.52], [5.545, 10.527, 3.433], [2.984, 5.262, 5.829], [10.018, 3.673, 9.899], [8.431, 3.01, 1.605], [0.216, 10.119, 4.86], [8.448, 1.348, 9.42], [4.133, 8.896, 7.439], [8.654, 4.355, 4.907], [10.123, 6.156, 9.343], [0.095, 2.063, 2.154], [4.877, 0.668, 5.597], [2.96, 2.931, 0.515], [1.147, 10.268, 2.203], [9.924, 8.843, 2.768], [5.466, 3.811, 2.997], [1.535, 5.236, 0.518], [7.444, 5.659, 1.719], [2.677, 5.477, 8.469], [0.143, 4.89, 7.205], [6.125, 0.666, 8.048], [2.997, 1.992, 3.292], [6.405, 8.906, 5.245]]}}, "run_times": ["melt and quench on the learned potential PET-MAD-S 1.6, 6 runs (96 to 104 atoms): 3,238 to 9,272 s each on 4 vCPUs (AMD EPYC, Intel Xeon).", "r²SCAN+rVV10 relaxation in VASP, 6 runs (96 to 104 atoms): 256 to 427 s each on 16 vCPUs (AMD EPYC, Intel Xeon).", "r²SCAN response to a field in VASP, 4 runs (96 to 104 atoms): 739 to 1,444 s each on 16 vCPUs (AMD EPYC, Intel Xeon).", "r²SCAN+rVV10 force constants in VASP, 4 runs (96 to 104 atoms): 453 to 1,129 s each on 16 vCPUs (AMD EPYC, Intel Xeon).", "r²SCAN+rVV10 elastic constants in VASP, 6 runs (96 to 104 atoms): 698 to 1,282 s each on 16 vCPUs (AMD EPYC, Intel Xeon).", "HSE06 levels in VASP, 4 runs (96 to 104 atoms): 159 to 341 s each on 16 vCPUs (AMD EPYC, Intel Xeon).", "r²SCAN optical spectrum in VASP, 4 runs (96 to 104 atoms): 460 to 995 s each on 16 vCPUs (AMD EPYC, Intel Xeon)."]}